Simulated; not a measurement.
{"formula": "VNi2", "space_group": "Immm", "property": "relaxed structure and formation energy", "method": {"name": "r²SCAN", "program": "dft", "known_error": "On alloys and other crystals with few anions or none in our tests, it missed measured formation enthalpies by 0.05 eV per atom and volumes by 1.5% on average."}, "notes": ["A learned potential took the relaxation's first steps, and DFT finished it. No distortion of lower symmetry was looked for, except any that an order of spins or orbitals brings, so the crystal may be unstable against one.", "The hull is built from a list of measured and predicted phases of these elements, in the same method. Most of those were relaxed by a learned potential and then loosely by DFT, which in a few left the potential's cell as it was.", "In our tests the cohesive energies of 22 transition metals missed by 0.4 eV per atom on average, and a compound carries its elements' errors in proportion.", "The states at the Fermi level are averaged over about 0.1 eV.", "The formation energy is relative to bcc V and ferromagnetic fcc Ni."], "values": {"formation_energy_eV_per_atom": -0.226, "energy_above_hull_meV_per_atom": 0, "cohesive_energy_eV_per_atom": 4.88, "band_gap_eV": 0.0, "states_at_fermi_level_per_eV_per_atom": 0.82, "unenhanced_sommerfeld_coefficient_mJ_per_K2_per_mol_of_atoms": 1.94, "density_g_per_cm3": 8.39, "volume_Å3_per_atom": 11.1, "magnetic_order": "none", "dimensions_of_bonding": 3, "is_polar": false, "nearest_neighbours_Å": {"Ni–Ni": 2.49, "V–Ni": 2.5}, "neighbours": {"V": "10 Ni (2 at 2.50 and 8 at 2.51 Å) and 2 V at 2.50 Å [cuboctahedron]", "Ni": "7 Ni (4 at 2.49, 2 at 2.50 and 1 at 2.53 Å) and 5 V (1 at 2.50 and 4 at 2.51 Å) [cuboctahedron]"}, "lowest_mixture_of_other_formulas": [{"formula": "VNi3", "space_group": "I4/mmm", "share_of_atoms": 0.762, "formation_energy_eV_per_atom": -0.223, "structure_is_from": "the Materials Project"}, {"formula": "V3Ni2", "space_group": "P2/m", "share_of_atoms": 0.238, "formation_energy_eV_per_atom": -0.192, "structure_is_from": "the Materials Project"}], "energy_above_that_mixture_meV_per_atom": -10}, "measured": ["Measured at an unlisted temperature: a = 2.559 Å, b = 3.549 Å and c = 7.641 Å (Giessen and Grant, Journal of the Less-Common Metals 8, 114, 1965; COD 1523674). The relaxed volume is 4.0% smaller. In the measured cell, the relaxed fractional coordinates put every atom within 0.02 Å of its measured place.", "The measured temperature of disordering is 1195 K, from the experimental phase diagram (quoted by Wolverton and Zunger, Physical Review B, 1995).", "Measured: volume 11.57 Å³/atom (diffraction)."], "structure": {"cell": {"a": 2.501, "b": 3.534, "c": 7.535}, "sites": [["V", "2a", 0, 0, 0], ["Ni", "4i", 0, 0, 0.3318]], "relaxed_in": "r²SCAN", "before_relaxation": {"source": "a measured one from the Crystallography Open Database", "space_group": "Immm", "cell": {"a": 2.559, "b": 3.549, "c": 7.641}, "sites": [["V", "2a", 0, 0, 0], ["Ni", "4i", 0, 0, 0.334]]}}, "notes_on_the_results": {"notes": ["Another structure of this formula, one built by analogy in space group I4/mmm, lies 30 meV per atom above the crystal.", "The relaxed crystal is itself among the listed phases, one from the Materials Project, and the Materials Project or the COD lists a sample in its space group.", "No lower state came from starting with parallel or opposed spins."]}, "run_times": {"relaxation_and_ground_state": ["r²SCAN single point, 10 runs: from 3 s (3 atoms, 1,024 k-points, light settings) to 47 s (6 atoms, 512 k-points, spin-polarised, light settings) on 4 vCPUs, summing to 3.4 min.", "r²SCAN relaxation (3 atoms, 1,125 k-points, 7 steps): 36 s on 4 vCPUs (Intel Xeon).", "r²SCAN relaxation (3 atoms, 6,561 k-points, 7 steps): 41 s on 16 vCPUs (AMD EPYC).", "r²SCAN single point with band energies (3 atoms, 1,296 k-points, bands at 1,008 k-points): 16 s on 4 vCPUs (AMD EPYC).", "Together these used 28 vCPU-minutes."]}}